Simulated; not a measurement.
{"formula": "C12H30Cl3CoN6", "space_group": "R-3", "property": "electric field gradients and quadrupole couplings", "method": {"name": "r²SCAN+rVV10", "program": "dft", "known_error": "In our tests on 74 crystals, 83 quadrupole couplings of various elements lay typically 10% from the measured ones, and within 25% four times in five, though small ones can be far off."}, "notes": ["The gradients are for atoms at rest. Vzz is the tensor's principal value of largest size. A coupling is the size of eQVzz/h, for the isotope's tabulated quadrupole moment Q (Stone, IAEA, INDC(NDS)-0833, 2021). A site's number counts its element's sites in the structure's order.", "Our tests had no ²H, and no ¹⁴N in a molecule. Where water or a CH₃, NH₃ or NH₄ group turns, a measured coupling is an average, and can be far smaller.", "The remaining notes are on the crystal's structure and ground state.", "In a crystal of molecules, the gap in r²SCAN+rVV10 was typically 35 to 45% narrower than by G₀W₀ in our tests."], "caution": "The crystal's structure or ground state is in some doubt; see the notes after the results.", "values": {"sites": {"N": {"Vzz_1e21_V_per_m2": -4.67, "asymmetry": 0.54, "isotope": "14N", "quadrupole_coupling_size_MHz": 2.31, "highest_NQR_line_MHz": 2.05}, "H1": {"Vzz_1e21_V_per_m2": 2.58, "asymmetry": 0.05, "isotope": "2H", "quadrupole_coupling_size_MHz": 0.179, "highest_NQR_line_MHz": 0.136}, "H2": {"Vzz_1e21_V_per_m2": 2.6, "asymmetry": 0.07, "isotope": "2H", "quadrupole_coupling_size_MHz": 0.18, "highest_NQR_line_MHz": 0.138}, "H3": {"Vzz_1e21_V_per_m2": 2.65, "asymmetry": 0.08, "isotope": "2H", "quadrupole_coupling_size_MHz": 0.183, "highest_NQR_line_MHz": 0.141}, "H4": {"Vzz_1e21_V_per_m2": 2.7, "asymmetry": 0.05, "isotope": "2H", "quadrupole_coupling_size_MHz": 0.187, "highest_NQR_line_MHz": 0.142}, "H5": {"Vzz_1e21_V_per_m2": 3.0, "asymmetry": 0.1, "isotope": "2H", "quadrupole_coupling_size_MHz": 0.207, "highest_NQR_line_MHz": 0.161}, "Co": {"Vzz_1e21_V_per_m2": -2.28, "asymmetry": 0.0, "isotope": "59Co", "quadrupole_coupling_size_MHz": 23.2, "highest_NQR_line_MHz": 4.96}, "C1": {"Vzz_1e21_V_per_m2": 3.3, "asymmetry": 0.25}, "C2": {"Vzz_1e21_V_per_m2": 3.21, "asymmetry": 0.39}, "Cl1": {"Vzz_1e21_V_per_m2": 0.97, "asymmetry": 0.0, "Vzz_axis": "along c", "isotope": "35Cl", "quadrupole_coupling_size_MHz": 1.91, "highest_NQR_line_MHz": 0.956}, "Cl2": {"Vzz_1e21_V_per_m2": -0.199, "asymmetry": 0.0, "Vzz_axis": "along c", "isotope": "35Cl", "quadrupole_coupling_size_MHz": 0.394, "highest_NQR_line_MHz": 0.197}}}, "structure": {"cell": {"a": 9.018, "c": 18.615}, "sites": [["N", "18f", 0.1004, 0.2184, 0.9455], ["H", "18f", 0.0171, 0.7544, 0.2568], ["H", "18f", -0.0069, 0.2783, 0.6131], ["H", "18f", 0.0263, 0.8304, 0.691], ["H", "18f", 0.0135, 0.4504, 0.7581], ["H", "18f", 0.0583, 0.1907, 0.8934], ["Co", "3a", 0, 0, 0], ["C", "18f", -0.0081, 0.3792, 0.6451], ["C", "18f", 0.0027, 0.7117, 0.9449], ["Cl", "3b", 0, 0, 0.5], ["Cl", "6c", 0, 0, 0.1961]], "relaxed_in": "r²SCAN+rVV10", "starting_structure": "a measured one from the Crystallography Open Database"}, "ground_state": {"method": "r²SCAN+rVV10", "program": "dft", "energy_above_hull_meV_per_atom": 122, "magnetic_order": "none"}, "notes_on_the_results": {"notes": ["By Löwdin's projections, Cl1's p orbital along the axis of Vzz holds 1.94 electrons, and the two across it 1.94 each on average; Cl2's p orbital along the axis of Vzz holds 1.88 electrons, and the two across it 1.91 each on average. These counts move charge from anions to cations, so they compare only between sites with like neighbours, and to about 0.03 electron. In our tests an imbalance of under 0.2 electron followed the gradient poorly.", "The remaining notes are on the crystal's structure and ground state.", "The crystal's relaxation moved far from the starting structure.", "Its volume ends 6% larger and its cell's c ends 11% longer than in the measured structure from which it began, which is beyond the usual error."]}, "run_times": {"this_property": ["r²SCAN+rVV10 single point with electric field gradients (52 atoms, 80 k-points): 11 s on 16 vCPUs (AMD EPYC).", "r²SCAN+rVV10 single point (52 atoms, 80 k-points): 16 s on 16 vCPUs (AMD EPYC).", "Together these used 7.2 vCPU-minutes."]}}